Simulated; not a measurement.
{"material": "amorphous Si₁₀Al₇Te₈₃ oxide", "nominal_atomic_percent": {"Al": 2.36, "O": 66.27, "Si": 3.37, "Te": 27.99}, "how_its_cells_were_made": "The learned potential PET-MAD-S 1.6 cooled 6 melts of about 99 atoms (starting temperature 2800 to 3100 K) at 62 to 67 K/ps, with its pressure corrected to DFT's, to 45% of their starting temperature, and then to 300 K in a few ps. VASP, in r²SCAN+rVV10 without spin, then relaxed each glass's atoms and volume at 0 K. Springs kept the hot anions from pairing. So fast a quench leaves more disorder than a real glass has, and the composition may really crystallise or unmix.", "cells": 6, "density": {"method": "The volume that VASP's r²SCAN+rVV10 gave after the learned potential's quench.", "known_error": "It was 4% from the measured density (root mean square) in 45 oxide glasses and dense films.", "g_per_cm3": 5.2}, "thermal_conductivity": {"method": "Calculated by the harmonic theory of Allen and Feldman, in r²SCAN+rVV10 without spin, by our plane-wave PAW DFT code. That relaxed each cell's atoms again at its volume, to 0.003 eV/Å, and found its force constants by perturbation theory, at 500 eV and Γ. They were interpolated to 4×4×4 wavevectors, with the long-ranged forces of the Born charges. A mode's diffusivity sums its couplings to the others by the heat flux, and we gave that sum's delta function a Gaussian's standard deviation of 0.96 to 1 meV, which is four spacings of the lower half of the modes. The modes have Bose–Einstein statistics, and the structure is frozen at every temperature. Anharmonicity, the long free paths of sound waves, any electrons' heat and a film's interfaces are left out.", "known_error": "It usually reads low, and it failed its check on films. For about 55 bulk oxide glasses at room temperature, it gave a median 0.8 of the measured value, and 0.65 to 1.1 for eight in ten. About a quarter of those were measured as diffusivities, which we multiplied by our own heat capacities. For 19 oxide and nitride films the median was 0.8 too, but that range was 0.5 to 1.6, and it predicted the changes between one laboratory's films no better than assuming none. In–Zn and In–Ga–Zn oxides read 0.45 to 0.75, and no oxide of Hf or Zr could be checked. Other temperatures are nearly unchecked, and the cold values can be much lower still, as Si₃N₄'s was at 100 K.", "numerical_tests": "In tests on three to fourteen oxide cells each, other k-points, a higher cutoff or HSE06 moved the value at 300 K by under 2%. Twice the atoms moved Al₂O₃'s by 2%, and SiO₂'s by −1 ± 8%. VASP's force constants, with our own sum, agreed within 3% in two cells.", "cautions": ["Some of these results are doubtful; see the notes after them."], "at_300_k_w_per_m_k": 0.527, "its_standard_error_over_the_cells": 0.01, "by_cell_at_300_k_w_per_m_k": {"1": 0.513, "2": 0.502, "3": 0.535, "4": 0.506, "5": 0.539, "6": 0.569}, "thermal_diffusivity_at_300_k_mm2_per_s": 0.257, "by_temperature_w_per_m_k": {"100 K": 0.307, "150 K": 0.394, "200 K": 0.454, "250 K": 0.497, "300 K": 0.527, "400 K": 0.566, "500 K": 0.589, "600 K": 0.602}, "notes_on_the_results": {"cautions": ["In cells 4, 5 and 6, some interpolated modes away from Γ are imaginary, and are left out."]}}, "minimum_thermal_conductivity": {"method": "Cahill and Pohl's formula, for comparison, with the speeds of sound from Voigt's averages of VASP's r²SCAN+rVV10 elastic constants. For those a learned potential proposed how the ions follow a strain.", "known_error": "For about 75 oxides and nitrides, the value at 300 K was a median 1.0 times the measured one, and 0.7 to 1.6 for eight in ten. Such cells' Young's moduli average about a fifth under the measured ones, so the speeds are probably a tenth low.", "longitudinal_and_transverse_speeds_km_per_s": [3.42, 1.94], "at_300_k_w_per_m_k": 0.63, "at_high_temperature_w_per_m_k": 0.66}, "thermodynamics": {"method": "Our harmonic sums over the same r²SCAN+rVV10 modes of our DFT code, at constant volume.", "known_error": "They weren't checked against measurements. They leave out anharmonicity, expansion, the glass transition and the configurational entropy.", "heat_capacity_j_per_g_k": {"100 K": 0.189, "150 K": 0.264, "200 K": 0.32, "250 K": 0.363, "300 K": 0.395, "400 K": 0.437, "500 K": 0.462, "600 K": 0.478}, "vibrational_entropy_at_300_k_j_per_k_and_mole_of_atoms": 22.7, "zero_point_energy_mev_per_atom": 67.0}, "vibrations": {"method": "Our sums over the same harmonic r²SCAN+rVV10 modes and Allen–Feldman diffusivities of our DFT code, with the cells pooled. A participation ratio is 1 where all atoms share a mode's energy equally.", "known_error": "They weren't checked against measurements. In four cells of various glasses, VASP's wavenumbers agreed within about 5 cm⁻¹ (root mean square). So small a cell describes the lowest band poorly, and overstates a localised mode's participation ratio.", "columns": ["per cent of the modes", "their mean diffusivity in mm²/s", "per cent of the conductivity at 300 K", "their mean participation ratio at Γ", "per cent of the infrared intensity at Γ, by the Born charges of every cell"], "by_wavenumber_per_cm": {"0 to 100": [14.7, 0.412, 30.8, 0.29, 2.3], "100 to 200": [19.5, 0.263, 25.2, 0.37, 6.9], "200 to 300": [16.4, 0.238, 17.7, 0.37, 14.7], "300 to 400": [12.4, 0.228, 11.6, 0.31, 12.4], "400 to 500": [8.9, 0.138, 4.4, 0.17, 9.9], "500 to 600": [7.5, 0.137, 3.0, 0.13, 15.8], "600 to 700": [7.9, 0.239, 4.6, 0.18, 16.0], "700 to 800": [6.5, 0.162, 2.1, 0.13, 7.7], "800 to 900": [2.7, 0.079, 0.3, 0.05, 4.8], "900 to 1000": [2.4, 0.091, 0.3, 0.05, 6.5], "1000 to 1100": [0.9, 0.031, 0.0, 0.03, 2.3], "1100 to 1200": [0.2, 0.021, 0.0, 0.02, 0.5]}}, "dielectric_response": {"method": "Perturbation theory in r²SCAN+rVV10 by our DFT code, on a shifted 2×2×2 mesh, with the ions' part from the harmonic modes at Γ. One soft mode can dominate that part in a cell, so these are medians over every cell.", "known_error": "These weren't themselves checked against measurements. In 356 oxide cells both constants were a median 2% above those of a method in VASP, whose static constant erred by about 25% against measured oxides. That one was 1.6 to 1.8 times too high for five of nine films with much La or Zr, and only 0.4 to 0.6 of the four highest measured constants, those of Nb₂O₅, SrTa₂O₆, LaLuO₃ and a bismuth borate.", "electronic_dielectric_constant": 4.24, "static_dielectric_constant": 21.1, "mean_born_charges_e": {"Al": 3.16, "O": -2.14, "Si": 3.78, "Te": 4.34}}, "run_times": ["r²SCAN+rVV10 relaxation, perturbation theory with a field and Allen–Feldman sums in our DFT code, 6 runs (98 to 101 atoms): 639 to 811 s each on 16 vCPUs (AMD EPYC, Intel Xeon)."]}